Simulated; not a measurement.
{"formula": "RbAgScBr5", "space_group": "C2/c", "property": "Bader charges", "method": {"name": "r²SCAN+rVV10, with Bader's analysis of the density", "program": "our DFT code", "known_error": "In our tests on over 100 crystals, our DFT code's and VASP's mean charges of an element differed by 0.01 e in the median, and by about 0.3 e at most, in perchlorates, where our DFT code's match a calculation with all the electrons."}, "notes": ["A Bader charge is not an oxidation state: in a salt it's usually smaller, and in an alloy it also counts how the atoms share the space.", "Our own script averages the atoms' charges, and gives any maximum of the density on a bond between two like atoms of a non-metal or metalloid to those atoms.", "The remaining notes are on the crystal's structure and ground state.", "r²SCAN+rVV10 puts Cu's and Ag's filled d levels too high, so such a compound's gap is typically 1 to 2 eV too narrow, and can close."], "structure": {"cell": {"a": 8.671, "b": 12.372, "c": 9.955, "beta": 106.8}, "sites": [["Rb", "4e", 0, 0.3556, 0.25], ["Ag", "4e", 0, 0.6693, 0.25], ["Sc", "4a", 0, 0, 0], ["Br", "4e", 0, 0.0767, 0.25], ["Br", "8f", 0.1099, 0.1913, 0.5931], ["Br", "8f", 0.1985, 0.4344, 0.9674]], "relaxed_in": "r²SCAN+rVV10", "starting_structure": "a calculated one from the Alexandria database"}, "values": {"mean_charges_e": {"Rb": 0.86, "Ag": 0.5, "Sc": 1.93, "Br": -0.66}, "mean_basin_volumes_Å3": {"Rb": 28.9, "Ag": 24.9, "Sc": 10.4, "Br": 38.1}}, "ground_state": {"method": "r²SCAN+rVV10", "program": "our DFT code", "energy_above_hull_meV_per_atom": 52, "magnetic_order": "none"}, "run_times": {"this_property": ["Our DFT code, r²SCAN+rVV10 single point with Bader charges (16 atoms, 84 k-points): 37 s on 16 vCPUs (Intel Xeon)."]}}